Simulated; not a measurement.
{"formula": "Hg2PaBr5", "space_group": "I4/mmm", "property": "Bader charges", "method": {"name": "r²SCAN+rVV10, with Bader's analysis of the density", "program": "our DFT code", "known_error": "In our tests on over 100 crystals, our DFT code's and VASP's mean charges of an element differed by 0.01 e in the median, and by about 0.3 e at most, in perchlorates, where our DFT code's match a calculation with all the electrons."}, "notes": ["Sites are numbered by element in the order of the structure's list, and are given only where an element's atoms differ by 0.05 e or more.", "A Bader charge is not an oxidation state: in a salt it's usually smaller, and in an alloy it also counts how the atoms share the space.", "Our own script averages the atoms' charges, and gives any maximum of the density on a bond between two like atoms of a non-metal or metalloid to those atoms.", "Electrons between the atoms, as in an electride, count as an atom's unless the density has a maximum there.", "The values leave out spin–orbit coupling.", "The remaining notes are on the crystal's structure and ground state.", "Few compounds of Pa have been made, so a missing competing phase is likelier than usual.", "A partly filled 5f shell has several states in r²SCAN, and a calculation can end in one that is up to 0.1 eV per atom above the lowest, with another gap and another ranking of the magnetic orders.", "r²SCAN+rVV10 can give a metal moments that are too large, or that the real one lacks, and can choose the wrong order."], "caution": "The crystal's structure or ground state is in some doubt; see the notes after the results.", "structure": {"cell": {"a": 10.131, "c": 5.717}, "sites": [["Hg", "4d", 0, 0.5, 0.25], ["Pa", "2a", 0, 0, 0], ["Br", "2b", 0, 0, 0.5], ["Br", "8h", 0.1872, 0.1872, 0]], "relaxed_in": "r²SCAN+rVV10", "starting_structure": "a calculated one from the Alexandria database"}, "values": {"mean_charges_e": {"Hg": 0.21, "Pa": 2.36, "Br": -0.56}, "charges_of_unlike_sites_e": {"Br1": -0.61, "Br2": -0.54}, "mean_basin_volumes_Å3": {"Hg": 37.3, "Pa": 19.7, "Br": 38.6}}, "ground_state": {"method": "r²SCAN+rVV10", "program": "our DFT code", "energy_above_hull_meV_per_atom": 94, "magnetic_order": "antiferromagnetic", "kind_of_order_is_decided_in_this_method": false}, "notes_on_the_results": {"notes": ["The basins leave out 2% of the cell, where the density is under 0.001 electrons per bohr³.", "The remaining notes are on the crystal's structure and ground state.", "The ground state's moments on protactinium are the spins alone, without the orbital moments that spin–orbit coupling brings. The real moments on protactinium, and their order, may be quite different, or they may vanish.", "The magnetic order is undecided, since the lowest states are too close to rank with confidence.", "r²SCAN puts the filled 5f levels of protactinium too high and the empty ones too low, which can close a gap. Such salts are usually insulators, so the real crystal may well have a gap.", "Spin–orbit coupling takes the ground state's largest spin moment from 0.44 to 0.29 μB."]}, "run_times": {"this_property": ["Our DFT code, r²SCAN+rVV10 single point with Bader charges (16 atoms, 180 k-points, spin-polarised): 1.7 min on 16 vCPUs (Intel Xeon)."]}}